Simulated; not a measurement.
{"series": "Selective deposition: a molecule's loss from a layer of EtOH [ethanol] on bare C54-TiSi₂(001), by each co-reactant", "what_changes": "the co-reactant", "about": "These values are gathered from the members' own records, and the series may have further members that aren't given here. A pair of members is compared in the methods that have both. The methods disagree on it if two put it in opposite orders, each by more than any stated margin, and it's otherwise too close to tell if one is within that margin. Signs are counted likewise. A percentage is null where the mean size is within the margin. Agreement between methods doesn't show that they're right.", "quantities": [{"quantity": "the energy of the fastest reaction's top, from the reactants, in eV", "methods_and_checks": ["Each member is the first loss from one small, full layer, of a molecule from its better-held half (or of the nearest pairs, for a disulfide). A molecule's going back as it came is left out of the losses by heat. Which sorts were searched depends on what lies near those molecules, such as a proton of the face's, so a difference between members may be their packings' doing. A lower path, or another reaction altogether, may exist. Plane-wave PAW DFT on slabs in the DFT code. Learned potentials proposed the structures, r²SCAN+rVV10 converged them, and any other method is a single point on those. Energies have no zero-point terms. The fastest of the searched reactions is taken for each member, by transition-state theory at 250 °C and 10 Pa, so its sort can change along the series. No rate can exceed the gas's collisions with a site. A star marks what is bound to the surface, and an amorphous face is one small patch, whose sites may not be typical. A product can fall back until its by-product leaves, or until a further step uses it up, which is assumed to take a second. An H atom that splits off an arriving molecule on a metal is assumed not to return. This method's transition states missed our check against measurements: r²SCAN+rVV10 put 18 of 19, mostly of small molecules on silicon and metals, lower against the gas than experiments do, and was off by 0.38 eV on average (76% of their mean size, or 3.7 decades in a rate at 250 °C), and rev-vdW-DF2 by 0.30 eV (59%). A second check judged r²SCAN+rVV10's mean errors by pass marks that we fixed beforehand. Its measurements are mostly of small molecules, and its desorptions mostly of weakly bound ones, near 200 K. The 55 free-energy barriers to desorption from metals were 22% off, mostly too high, which passes, but is no better than guessing one value for all (rev-vdW-DF2 was 30% off, mostly too low, and misses). Without Au and Ag r²SCAN+rVV10's error is 32%, which would miss. The 31 on bare oxides and graphite were 18% off, which passes (rev-vdW-DF2 was 29% off, and misses). The 20 prefactors of desorption were 1.5 decades off, mostly too high, which only just passes, but is no better than guessing one value for all. The 16 free-energy barriers to a first reaction on metals were 26% off, mostly too low, which misses (rev-vdW-DF2 was 26% off, mostly too low, and misses). The 14 free-energy barriers to a layer's decomposition on metals were 51% off, mostly too high, which misses, and is no better than guessing one value for all (rev-vdW-DF2 was 50% off, and misses). The worst was four times too high, in a perfect layer that left its fragments no free site, and 3 more layers gave no value. The 10 chances that a precursor reacts at a collision were 4.2 decades off, too high in 8, which misses, and is no better than guessing one value for all (rev-vdW-DF2 was 4.0 decades off, too high in 8, and misses). About half of those references are our estimates from the dose that saturates a face, whereas the calculation is for its best site. The 12 chances that H₂ or CH₄ reacts at a collision with a metal were 1.6 decades off, too high in 12, which passes (rev-vdW-DF2 was 1.0 decades off, too high in 10, and passes). The 43 full layers' densities were 27% off, which misses. On metals the outcome was right for 42 of 43 molecules that react on heating, and 18 of 27 that leave whole, which misses. Another 5 of its slowest cases hadn't ended. No rate was checked for a precursor of Mo, Ru or Hf, on a native oxide, or for any precursor on a layer. These are calculated steps on ideal slabs, and no forecast of whether or where a film grows, even where the methods agree. A rule that we built on such steps called 22 of 50 published cases of selective deposition rightly (44%), where always saying “no selectivity” gets 25."], "members": [{"member": "H₂ [hydrogen]", "note": "C₂H₅O* + H₂ → EtOH + H*. Bonds changed as its surface was relaxed, so that may differ from its description. Bonds other than its own changed too, and the energies include that. In r²SCAN+rVV10 its products lie 0.74 eV above that top, which can matter more to its rate. The layer is crowded, in that its weakest molecule gains 1.0 eV less than a lone one in r²SCAN+rVV10. Any one molecule's loss can relieve that, so a fast loss may only thin the layer.", "r²SCAN+rVV10": 0.82, "rev-vdW-DF2": 0.81, "optB88-vdW": 0.87}, {"member": "H₂O [water]", "note": "C₂H₅O* + H₂O → EtOH + OH*. Bonds changed as its surface was relaxed, so that may differ from its description. Its saddle is very loose, or another motion's. Bonds other than its own changed too, and the energies include that. In r²SCAN+rVV10 its products lie 0.77 eV above that top, which can matter more to its rate. The layer is crowded, in that its weakest molecule gains 1.0 eV less than a lone one in r²SCAN+rVV10. Any one molecule's loss can relieve that, so a fast loss may only thin the layer.", "r²SCAN+rVV10": -0.3, "rev-vdW-DF2": -0.21, "optB88-vdW": -0.25}], "agreement": {"margin": 0.03, "all methods": {"on_each_member's_sign": {"agree": 2, "disagree": 0}, "on_each_pair's_order": {"agree": 1, "disagree": 0}}, "rev-vdW-DF2 against r²SCAN+rVV10": {"on_each_member's_sign": {"agree": 2, "disagree": 0}, "on_each_pair's_order": {"agree": 1, "disagree": 0}, "mean_difference": 0.04, "mean_absolute_difference_as_percent_of_the_mean_size": 8.9, "mean_absolute_difference_in_changes_between_members_as_percent_of_their_mean_size": 8.9}, "optB88-vdW against r²SCAN+rVV10": {"on_each_member's_sign": {"agree": 2, "disagree": 0}, "on_each_pair's_order": {"agree": 1, "disagree": 0}, "mean_difference": 0.05, "mean_absolute_difference_as_percent_of_the_mean_size": 8.9, "mean_absolute_difference_in_changes_between_members_as_percent_of_their_mean_size": 0.0}}}, {"quantity": "the fastest reaction's barrier from the bound molecule, in eV", "methods_and_checks": ["Each member is the first loss from one small, full layer, of a molecule from its better-held half (or of the nearest pairs, for a disulfide). A molecule's going back as it came is left out of the losses by heat. Which sorts were searched depends on what lies near those molecules, such as a proton of the face's, so a difference between members may be their packings' doing. A lower path, or another reaction altogether, may exist. Plane-wave PAW DFT on slabs in the DFT code. Learned potentials proposed the structures, r²SCAN+rVV10 converged them, and any other method is a single point on those. Energies have no zero-point terms. The fastest of the searched reactions is taken for each member, by transition-state theory at 250 °C and 10 Pa, so its sort can change along the series. No rate can exceed the gas's collisions with a site. A star marks what is bound to the surface, and an amorphous face is one small patch, whose sites may not be typical. A product can fall back until its by-product leaves, or until a further step uses it up, which is assumed to take a second. An H atom that splits off an arriving molecule on a metal is assumed not to return. This method's transition states missed our check against measurements: r²SCAN+rVV10 put 18 of 19, mostly of small molecules on silicon and metals, lower against the gas than experiments do, and was off by 0.38 eV on average (76% of their mean size, or 3.7 decades in a rate at 250 °C), and rev-vdW-DF2 by 0.30 eV (59%). A second check judged r²SCAN+rVV10's mean errors by pass marks that we fixed beforehand. Its measurements are mostly of small molecules, and its desorptions mostly of weakly bound ones, near 200 K. The 55 free-energy barriers to desorption from metals were 22% off, mostly too high, which passes, but is no better than guessing one value for all (rev-vdW-DF2 was 30% off, mostly too low, and misses). Without Au and Ag r²SCAN+rVV10's error is 32%, which would miss. The 31 on bare oxides and graphite were 18% off, which passes (rev-vdW-DF2 was 29% off, and misses). The 20 prefactors of desorption were 1.5 decades off, mostly too high, which only just passes, but is no better than guessing one value for all. The 16 free-energy barriers to a first reaction on metals were 26% off, mostly too low, which misses (rev-vdW-DF2 was 26% off, mostly too low, and misses). The 14 free-energy barriers to a layer's decomposition on metals were 51% off, mostly too high, which misses, and is no better than guessing one value for all (rev-vdW-DF2 was 50% off, and misses). The worst was four times too high, in a perfect layer that left its fragments no free site, and 3 more layers gave no value. The 10 chances that a precursor reacts at a collision were 4.2 decades off, too high in 8, which misses, and is no better than guessing one value for all (rev-vdW-DF2 was 4.0 decades off, too high in 8, and misses). About half of those references are our estimates from the dose that saturates a face, whereas the calculation is for its best site. The 12 chances that H₂ or CH₄ reacts at a collision with a metal were 1.6 decades off, too high in 12, which passes (rev-vdW-DF2 was 1.0 decades off, too high in 10, and passes). The 43 full layers' densities were 27% off, which misses. On metals the outcome was right for 42 of 43 molecules that react on heating, and 18 of 27 that leave whole, which misses. Another 5 of its slowest cases hadn't ended. No rate was checked for a precursor of Mo, Ru or Hf, on a native oxide, or for any precursor on a layer. These are calculated steps on ideal slabs, and no forecast of whether or where a film grows, even where the methods agree. A rule that we built on such steps called 22 of 50 published cases of selective deposition rightly (44%), where always saying “no selectivity” gets 25."], "members": [{"member": "H₂ [hydrogen]", "note": "C₂H₅O* + H₂ → EtOH + H*. Bonds changed as its surface was relaxed, so that may differ from its description. Bonds other than its own changed too, and the energies include that. In r²SCAN+rVV10 its products lie 0.74 eV above that top, which can matter more to its rate. The layer is crowded, in that its weakest molecule gains 1.0 eV less than a lone one in r²SCAN+rVV10. Any one molecule's loss can relieve that, so a fast loss may only thin the layer.", "r²SCAN+rVV10": 0.86, "rev-vdW-DF2": 0.85, "optB88-vdW": 0.94}, {"member": "H₂O [water]", "note": "C₂H₅O* + H₂O → EtOH + OH*. Bonds changed as its surface was relaxed, so that may differ from its description. Its saddle is very loose, or another motion's. Bonds other than its own changed too, and the energies include that. In r²SCAN+rVV10 its products lie 0.77 eV above that top, which can matter more to its rate. The layer is crowded, in that its weakest molecule gains 1.0 eV less than a lone one in r²SCAN+rVV10. Any one molecule's loss can relieve that, so a fast loss may only thin the layer.", "r²SCAN+rVV10": 0.17, "rev-vdW-DF2": 0.17, "optB88-vdW": 0.19}], "agreement": {"margin": 0.03, "all methods": {"on_each_member's_sign": {"agree": 2, "disagree": 0}, "on_each_pair's_order": {"agree": 1, "disagree": 0}}, "rev-vdW-DF2 against r²SCAN+rVV10": {"on_each_member's_sign": {"agree": 2, "disagree": 0}, "on_each_pair's_order": {"agree": 1, "disagree": 0}, "mean_difference": -0.005, "mean_absolute_difference_as_percent_of_the_mean_size": 1.0, "mean_absolute_difference_in_changes_between_members_as_percent_of_their_mean_size": 1.4}, "optB88-vdW against r²SCAN+rVV10": {"on_each_member's_sign": {"agree": 2, "disagree": 0}, "on_each_pair's_order": {"agree": 1, "disagree": 0}, "mean_difference": 0.05, "mean_absolute_difference_as_percent_of_the_mean_size": 9.7, "mean_absolute_difference_in_changes_between_members_as_percent_of_their_mean_size": 8.7}}}, {"quantity": "the fastest reaction's effective free-energy barrier G at 250 °C and 10 Pa, in eV, such that its rate for a site is (kT/h) exp(−G/kT)", "methods_and_checks": ["Each member is the first loss from one small, full layer, of a molecule from its better-held half (or of the nearest pairs, for a disulfide). A molecule's going back as it came is left out of the losses by heat. Which sorts were searched depends on what lies near those molecules, such as a proton of the face's, so a difference between members may be their packings' doing. A lower path, or another reaction altogether, may exist. Plane-wave PAW DFT on slabs in the DFT code. Learned potentials proposed the structures, r²SCAN+rVV10 converged them, and any other method is a single point on those. Energies have no zero-point terms. The fastest of the searched reactions is taken for each member, by transition-state theory at 250 °C and 10 Pa, so its sort can change along the series. No rate can exceed the gas's collisions with a site. A star marks what is bound to the surface, and an amorphous face is one small patch, whose sites may not be typical. A product can fall back until its by-product leaves, or until a further step uses it up, which is assumed to take a second. An H atom that splits off an arriving molecule on a metal is assumed not to return. This method's transition states missed our check against measurements: r²SCAN+rVV10 put 18 of 19, mostly of small molecules on silicon and metals, lower against the gas than experiments do, and was off by 0.38 eV on average (76% of their mean size, or 3.7 decades in a rate at 250 °C), and rev-vdW-DF2 by 0.30 eV (59%). A second check judged r²SCAN+rVV10's mean errors by pass marks that we fixed beforehand. Its measurements are mostly of small molecules, and its desorptions mostly of weakly bound ones, near 200 K. The 55 free-energy barriers to desorption from metals were 22% off, mostly too high, which passes, but is no better than guessing one value for all (rev-vdW-DF2 was 30% off, mostly too low, and misses). Without Au and Ag r²SCAN+rVV10's error is 32%, which would miss. The 31 on bare oxides and graphite were 18% off, which passes (rev-vdW-DF2 was 29% off, and misses). The 20 prefactors of desorption were 1.5 decades off, mostly too high, which only just passes, but is no better than guessing one value for all. The 16 free-energy barriers to a first reaction on metals were 26% off, mostly too low, which misses (rev-vdW-DF2 was 26% off, mostly too low, and misses). The 14 free-energy barriers to a layer's decomposition on metals were 51% off, mostly too high, which misses, and is no better than guessing one value for all (rev-vdW-DF2 was 50% off, and misses). The worst was four times too high, in a perfect layer that left its fragments no free site, and 3 more layers gave no value. The 10 chances that a precursor reacts at a collision were 4.2 decades off, too high in 8, which misses, and is no better than guessing one value for all (rev-vdW-DF2 was 4.0 decades off, too high in 8, and misses). About half of those references are our estimates from the dose that saturates a face, whereas the calculation is for its best site. The 12 chances that H₂ or CH₄ reacts at a collision with a metal were 1.6 decades off, too high in 12, which passes (rev-vdW-DF2 was 1.0 decades off, too high in 10, and passes). The 43 full layers' densities were 27% off, which misses. On metals the outcome was right for 42 of 43 molecules that react on heating, and 18 of 27 that leave whole, which misses. Another 5 of its slowest cases hadn't ended. No rate was checked for a precursor of Mo, Ru or Hf, on a native oxide, or for any precursor on a layer. These are calculated steps on ideal slabs, and no forecast of whether or where a film grows, even where the methods agree. A rule that we built on such steps called 22 of 50 published cases of selective deposition rightly (44%), where always saying “no selectivity” gets 25."], "members": [{"member": "H₂ [hydrogen]", "note": "C₂H₅O* + H₂ → EtOH + H*. Bonds changed as its surface was relaxed, so that may differ from its description. Bonds other than its own changed too, and the energies include that. In r²SCAN+rVV10 its products lie 0.74 eV above that top, which can matter more to its rate. In r²SCAN+rVV10 that rate is 10^-8.3 s⁻¹. The layer is crowded, in that its weakest molecule gains 1.0 eV less than a lone one in r²SCAN+rVV10. Any one molecule's loss can relieve that, so a fast loss may only thin the layer.", "r²SCAN+rVV10": 2.22, "rev-vdW-DF2": 2.14, "optB88-vdW": 2.35}, {"member": "H₂O [water]", "note": "C₂H₅O* + H₂O → EtOH + OH*. Bonds changed as its surface was relaxed, so that may differ from its description. Its saddle is very loose, or another motion's. Bonds other than its own changed too, and the energies include that. In r²SCAN+rVV10 its products lie 0.77 eV above that top, which can matter more to its rate. In r²SCAN+rVV10 that rate is 10^0.6 s⁻¹. The layer is crowded, in that its weakest molecule gains 1.0 eV less than a lone one in r²SCAN+rVV10. Any one molecule's loss can relieve that, so a fast loss may only thin the layer.", "r²SCAN+rVV10": 1.3, "rev-vdW-DF2": 1.33, "optB88-vdW": 1.48}], "agreement": {"margin": 0.05, "all methods": {"on_each_member's_sign": {"agree": 2, "disagree": 0}, "on_each_pair's_order": {"agree": 1, "disagree": 0}}, "rev-vdW-DF2 against r²SCAN+rVV10": {"on_each_member's_sign": {"agree": 2, "disagree": 0}, "on_each_pair's_order": {"agree": 1, "disagree": 0}, "mean_difference": -0.025, "mean_absolute_difference_as_percent_of_the_mean_size": 3.1, "mean_absolute_difference_in_changes_between_members_as_percent_of_their_mean_size": 12.0}, "optB88-vdW against r²SCAN+rVV10": {"on_each_member's_sign": {"agree": 2, "disagree": 0}, "on_each_pair's_order": {"agree": 1, "disagree": 0}, "mean_difference": 0.155, "mean_absolute_difference_as_percent_of_the_mean_size": 8.8, "mean_absolute_difference_in_changes_between_members_as_percent_of_their_mean_size": 5.4}}}]}